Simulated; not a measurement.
{"formula": "Rh2Pt3", "space_group": "I4/mmm", "property": "relaxed structure and formation energy", "method": {"name": "r²SCAN", "program": "dft", "known_error": "On alloys and other crystals with few anions or none in our tests, it missed measured formation enthalpies by 0.05 eV per atom and volumes by 1.5% on average. Its competing phases and elements may have used any of our builds. Put on one zero, their energies agreed within 0.13 meV per atom in nine of ten, but about one magnetic run in fifty ended in another state."}, "notes": ["A learned potential took the relaxation's first steps, and DFT finished it. No distortion of lower symmetry was looked for, except any that an order of spins or orbitals brings, so the crystal may be unstable against one.", "The values with spin–orbit coupling rest on a further run, with no atom moved and the spins started along c. All the others leave it out.", "The hull is built from a list of measured and predicted phases of these elements, in the same method. Most of those were relaxed by a learned potential and then loosely by DFT, which in a few left the potential's cell as it was.", "In our tests the cohesive energies of 22 transition metals missed by 0.4 eV per atom on average, and a compound carries its elements' errors in proportion.", "The states at the Fermi level are averaged over about 0.1 eV.", "A label such as Pt1 counts that element's sites, in the structure's order.", "The formation energy is relative to fcc Rh and fcc Pt.", "Our list of phases has no other structure of this formula, so none was compared.", "The magnetic orders were compared without spin–orbit coupling, which is strong on Rh, and can change which is lowest.", "r²SCAN can give a metal moments that are too large, or that the real one lacks, and can choose the wrong order."], "structure": {"cell": {"a": 2.744, "c": 19.56}, "sites": [["Rh", "4e", 0, 0, 0.4009], ["Pt", "2a", 0, 0, 0], ["Pt", "4e", 0, 0, 0.1976]], "relaxed_in": "r²SCAN", "before_relaxation": {"source": "a calculated one from the Alexandria database", "space_group": "I4/mmm", "cell": {"a": 2.769, "c": 19.623}, "sites": [["Rh", "4e", 0, 0, 0.4014], ["Pt", "2a", 0, 0, 0], ["Pt", "4e", 0, 0, 0.1978]]}}, "values": {"formation_energy_eV_per_atom": -0.025, "energy_above_hull_meV_per_atom": 4, "cohesive_energy_eV_per_atom": 5.61, "band_gap_eV": 0.0, "states_at_fermi_level_per_eV_per_atom": 1.28, "unenhanced_sommerfeld_coefficient_mJ_per_K2_per_mol_of_atoms": 3.02, "density_g_per_cm3": 17.84, "volume_Å3_per_atom": 14.72, "magnetic_order": "antiferromagnetic", "kind_of_order_is_decided_in_this_method": true, "net_moment_μB_per_formula_unit": 0.0, "formation_energy_with_spin_orbit_eV_per_atom": -0.026, "band_gap_with_spin_orbit_eV": 0.0, "states_at_fermi_level_with_spin_orbit_per_eV_per_atom": 1.38, "dimensions_of_bonding": 3, "is_polar": false, "nearest_neighbours_Å": {"Rh–Pt": 2.73}, "neighbours": {"Rh": "8 Pt (4 at 2.73 and 4 at 2.74 Å) and 4 Rh at 2.74 Å [cuboctahedron]", "Pt1": "8 Rh at 2.74 Å and 4 Pt at 2.74 Å [cuboctahedron]", "Pt2": "4 Rh at 2.73 Å and 8 Pt (4 at 2.74 and 4 at 2.82 Å) [cuboctahedron]"}, "lowest_mixture_of_other_formulas": [{"formula": "RhPt2", "space_group": "Immm", "share_of_atoms": 0.6, "formation_energy_eV_per_atom": -0.028, "structure_is_from": "Alexandria"}, {"formula": "RhPt", "space_group": "I4_1/amd", "share_of_atoms": 0.4, "formation_energy_eV_per_atom": -0.029, "structure_is_from": "Alexandria"}], "energy_above_that_mixture_meV_per_atom": 4}, "notes_on_the_results": {"notes": ["The relaxed crystal is itself among the listed phases, one from Alexandria."]}, "run_times": {"relaxation_and_ground_state": ["The learned potential PET-MAD, first guess at the structure, which DFT may not use (5 atoms): 13 s on 4 vCPUs (Intel Xeon).", "r²SCAN single point, 18 runs: from 5 s (5 atoms, 128 k-points, spin-polarised) to 80 s (5 atoms, 1,323 k-points, spin-polarised) on 4 vCPUs, summing to 5.4 min.", "r²SCAN single point, 4 runs (10 atoms, 324 k-points, spin-polarised, light settings): 7 to 9 s each on 16 vCPUs (AMD EPYC), summing to 30 s.", "r²SCAN relaxation (5 atoms, 512 k-points, spin-polarised, 7 steps): 4 s on one H100 GPU.", "r²SCAN relaxation (5 atoms, 1,323 k-points, spin-polarised, 4 steps): 9 s on 16 vCPUs (AMD EPYC).", "r²SCAN relaxation (5 atoms, 484 k-points, spin-polarised, 5 steps): 41 s on 4 vCPUs (Intel Xeon Platinum 8488C).", "r²SCAN single point, 7 runs (spin-polarised, light settings): from 10 s (5 atoms, 675 k-points) to 2.0 min (10 atoms, 288 k-points) on 4 vCPUs, summing to 5.0 min.", "r²SCAN single point with band energies (5 atoms, 1,323 k-points, bands at 292 k-points, spin-polarised): 56 s on 4 vCPUs (Intel Xeon 6975P-C).", "r²SCAN single point with density of states (5 atoms, 288 k-points, 2,304-point k-mesh for the density of states, spin-polarised): 18 s on 4 vCPUs (AMD EPYC 9R45).", "r²SCAN+SOC single point with density of states (5 atoms, 288 k-points, 2,304-point k-mesh for the density of states): 4.5 min on 4 vCPUs (Intel Xeon 6975P-C).", "Together these used 79 vCPU-minutes and 4 s of an H100."]}}